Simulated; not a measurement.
{"formula": "InAl3Sb4", "space_group": "P-43m", "property": "point defect", "of": {"defect": "Sb vacancy"}, "method": {"name": "DD-RSH-CAM supercell at one k-point, with the atoms held where r²SCAN+rVV10 left them after a search in PBEsol, and corrected for its size", "program": "Our DFT code for the hybrid's energies, with VASP 6.6.1 for the search and the defect's orbitals, our DFT code for the band gap and the permittivities, and pydefect 0.10.1 for the correction", "known_error": "Seven anion vacancies' levels were 0.2 eV from measured ones on average. Those checks against measurement, and any on this hybrid's levels in the notes, took its energies from VASP, and weren't repeated with our DFT code's, which are used here."}, "notes": ["Charges from +3 to −3 were calculated, in a supercell of 48 atoms whose images lie 10.8 Å apart. There, at one mean-value k-point, away from Γ, VASP relaxed 20 defect structures with PBEsol, and then, with r²SCAN+rVV10, the best at each charge that the defect held. A relaxation stops, often at its first step in the second functional, once it is predicted to gain under 4 meV more in the first or 8 meV in the second, and that gain is counted. One that runs out of steps may have up to 50 meV left. The size correction (after Kumagai and Oba) uses a static permittivity of 12.5.", "Only the nearest neighbours are listed, so longer bonds may be left out.", "The remaining notes are on the crystal's structure and ground state.", "Without spin–orbit coupling, a narrow gap in r²SCAN+rVV10 of a compound of Sb, Te, Hg or Tl can be too wide as well as too narrow.", "With spin–orbit coupling a gap in r²SCAN+rVV10 is usually too narrow, so it needn't be nearer the real one than the gap without."], "caution": "Some of these results are doubtful; see the notes after them.", "values": {"host_band_gap_eV": 1.54, "stable_charges": [1, -1, -3], "further_charges_may_be_stable": true, "transition_levels": [{"charges": "+1/-1", "above_valence_band_eV": 0.66, "below_conduction_band_eV": 0.88}, {"charges": "-1/-3", "above_valence_band_eV": 1.43, "below_conduction_band_eV": 0.11}]}, "structure": {"cell": {"a": 6.245}, "sites": [["In", "1a", 0, 0, 0], ["Al", "3c", 0, 0.5, 0.5], ["Sb", "4e", 0.2582, 0.2582, 0.2582]], "relaxed_in": "r²SCAN+rVV10", "starting_structure": "an ordered model of a disordered alloy, made by putting other elements into a structure from the Materials Project or the Crystallography Open Database and relaxing it with the learned potential PET-OMat"}, "ground_state": {"method": "r²SCAN+rVV10", "program": "our DFT code", "energy_above_hull_meV_per_atom": 6, "magnetic_order": "none"}, "notes_on_the_results": {"notes": ["VASP then ran DD-RSH-CAM on seven of the defect's structures and on the perfect cell, with the atoms held. Those are the states that were stable in r²SCAN or might become so, and the hybrid hasn't tested any other charge. The valence-band top is the perfect cell's highest level, moved by r²SCAN's step from its k-point to the true top, and the gap of 1.5 eV is DD-RSH-CAM's by our DFT code. These values leave out spin–orbit coupling, which narrows the ground state's gap by 0.21 eV. DD-RSH-CAM's share of exact exchange falls from 100% at short range to 9% at long range, which is the inverse of the crystal's electronic permittivity, and is half way between at 0.4 Å. Our DFT code then ran each of VASP's DD-RSH-CAM supercells again, with its own PAW files, starting from VASP's spins, and sought no other spin. The hybrid's energies and forces, the potentials for its size corrections and the perfect cell's levels are all our DFT code's. VASP's runs give only the shapes and heights of the defect's orbitals, which decide whether a state counts, and the atoms' shares of the spin.", "As the Fermi level rises through the gap, the defect's charge goes from +1 to −1, then −3. (+1/−1) lies 0.66 eV above the valence-band top and 0.88 eV below the conduction-band bottom. It takes more than one electron at once, but there the charge 0 lies 0.03 eV higher, so near that a negative U isn't shown. (−1/−3) lies 1.43 eV above the valence-band top and 0.11 eV below the conduction-band bottom. It takes more than one electron at once, but there the charge −2 lies 0.01 eV higher, so near that a negative U isn't shown.", "Counting from the valence-band top, the study from r²SCAN+rVV10's energies, in HSE06's gap of 1.5 eV, has (+1/−1) at 0.57 eV; (−1/−2) at 1.34 eV; (−2/−3) at 1.36 eV. That puts (+1/−1) 0.94 eV, (−1/−2) 0.16 eV and (−2/−3) 0.14 eV below HSE06's conduction-band bottom.", "At a charge of +1, its 3 nearest Al (at first 2.68 Å away) move by up to 0.5 Å outwards and 0.3 Å inwards, and its nearest In (at first 2.79 Å away) moves about 0.8 Å inwards. At a charge of −1, one In atom nearby moves 1.0 Å towards the site, and then has 3 Sb at 2.91 to 3.17 Å and 1 Al at 2.95 Å. At a charge of −3, one In atom nearby moves 1.0 Å towards the site, and then has 3 Sb at 2.91 to 3.09 Å and 3 Al at 3.02 to 3.33 Å.", "That near the conduction-band bottom, and at so high a charge, (−1/−3) may not lie in the gap at all, given the error of the correction for the cell's size."]}, "run_times": {"this_property": ["Our DFT code, r²SCAN DFPT permittivity and Born charges with their ground state (8 atoms, 5×5×5 k-mesh, 7×7×7 k-mesh for the density and further k-points of its own for the field's response): 26 s on 16 vCPUs (AMD EPYC).", "Our DFT code, RPA@r²SCAN dielectric matrix at one q-point with its ground state (8 atoms, 4 k-points, 1,016 empty bands, 150 eV screening cutoff): 16 s on 16 vCPUs (AMD EPYC).", "Our DFT code, DD-RSH-CAM single point (8 atoms, 54 k-points): 23 s on 16 vCPUs (AMD EPYC).", "Our DFT code, r²SCAN single point, 2 runs (8 atoms): 6 s (54 k-points) and 9 s (256 k-points) on 4 vCPUs (AMD EPYC).", "Our DFT code, r²SCAN single point with band energies, 3 runs (8 atoms): from 7 s (54 k-points, bands at 19 k-points) to 7 s (5×5×5 k-mesh, bands at 4 k-points) on 4 vCPUs (AMD EPYC), summing to 21 s.", "Our DFT code, HSE06 single point (8 atoms, 54 k-points): 21 s on 16 vCPUs (AMD EPYC).", "Our DFT code, r²SCAN DFPT Γ-point phonons, permittivity and Born charges with their ground state (8 atoms, 5×5×5 k-mesh, 7×7×7 k-mesh for the density and further k-points of its own for the field's response): 38 s on 16 vCPUs (AMD EPYC).", "pydefect, finite-size charge corrections, 35 runs: 2 to 3 s each on 4 vCPUs (AMD EPYC), summing to 81 s.", "Our DFT code, DD-RSH-CAM single point of a supercell, 8 runs (1 k-point): from 59 s (47 atoms) to 5.6 min (47 atoms, spin-polarised) on 4 vCPUs (Intel Xeon), summing to 24 min.", "Its runs, timed or not, include those on the perfect crystal, and the semilocal search for the defect's structures."]}}